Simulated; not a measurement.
{"property": "capture of carriers at a defect's level", "host": "Hf₀.₅Zr₀.₅O₂ in hafnia's polar orthorhombic form, with Hf and Zr in alternate (001) planes", "formula": "HfZrO4", "space_group": "Pc", "defect": "La on a site of Zr next to N on a site of O", "symbol": "La_Zr–N_O", "level": "(+1/0)", "lies_on": "site 3 of O's 4 kinds (2 Hf and 2 Zr at a mean 2.19 Å in the crystal)", "series": ["Capture at the levels of La_Zr–N_O in Hf₀.₅Zr₀.₅O₂ in hafnia's polar orthorhombic form, with Hf and Zr in alternate (001) planes", "Capture at the (+1/0) level of La_Zr in Hf₀.₅Zr₀.₅O₂ in hafnia's polar orthorhombic form, with Hf and Zr in alternate (001) planes, alone and with a neighbouring defect", "Capture at the (+1/0) level of N_O in Hf₀.₅Zr₀.₅O₂ in hafnia's polar orthorhombic form, with Hf and Zr in alternate (001) planes, alone and with a neighbouring defect"], "method": "Every value is calculated by DFT, and not measured, in our plane-wave PAW DFT code. Each is under its method's name: the screened hybrid HSE06; DD-r²SCAN, which is r²SCAN with a share of 1/ε∞ = 0.205 of unscreened exact exchange; the middle-range hybrid HISS; or plain r²SCAN, whose gap is too narrow. The cell has 144 sites, on r²SCAN's lattice, with one mean-value k-point and smooth cutoffs centred on 510 eV (HSE06 and HISS) and 540 eV (DD-r²SCAN and r²SCAN). Each charge's start came from a search of many sites, shapes and spins in r²SCAN and HSE06, on an earlier build. HSE06 relaxed those starts. To find two states that a downhill path joins, one charge's structure is then given the other charge and relaxed. Each method relaxed both states at those spins, and followed each along the line through the minima, with closed shells kept unpolarised. Lower electronic states were searched for at both minima's structures, and not at the other points. The points take a looser SCF tolerance than the default, which moved a test's energy by under 0.2 meV. Where the carrier leaves its orbital on the defect, the difference of the two curves is extended as a straight line. Levels have Kumagai and Oba's correction (Phys. Rev. B 89, 195205), and count from that method's own band edges. The ions beyond the cell are added, as a second vibration that a point charge displaces, to the relaxation energies, Huang–Rhys factors, light, barriers and cross-sections. Cross-sections follow Alkauskas, Yan and Van de Walle (Phys. Rev. B 90, 075202), on each method's anharmonic curves. All take HSE06's electron–phonon coupling with the bands within 26 meV of the edge, uncorrected for the cell's charge, and a point charge's Sommerfeld factor at HSE06's harmonic mean mass. That analysis is by our own code. There is no spin–orbit coupling, dispersion term, vibrational entropy or narrowing of the gap by vibrations.", "lab_check": {"result": "This kind missed most of the marks that were set before it was compared with measurements. Only its levels passed. The figures are HSE06's, mostly for Si, Ge and GaN, and no gate oxide or silicon nitride was checked.", "levels": "Passed in HSE06 and DD-r²SCAN, and missed in the other two. 55 of 57 were found, and missed by 0.13 eV on average (10% of the gap), and by up to 0.67. DD-r²SCAN's missed by 0.13, HISS's by 0.18 and r²SCAN's by 0.28. Differences within a host missed by 0.14 eV, which is 90% of their mean size, though those over 0.2 eV had the right sign in 93% of pairs. The only three in oxides (Ga₂O₃ and ZnO) were all about 0.4 eV too shallow (34 to 71% of their depth). HSE06's gaps of GaN and AlN are 8% too narrow, and the other hybrids' 5 to 16% too wide. Oxides' gaps may be further off.", "relaxation_energies": "Missed. 20 were too large by 0.17 eV on average (53% of the measured mean), as an offset and not a factor, and the other hybrids' were larger still. In GaN about 0.07 eV of that comes from how the measured ones are defined. Changes within a host were good to 28%, and those over 0.1 eV had the right sign in 96% of pairs. Ten phonon energies were 37% too low, largely as they leave out the ions beyond the cell.", "light": "Missed. All 16 energies were too low, by 0.45 eV on average (17%; DD-r²SCAN's missed by 12% and HISS's by 11%) and by up to 1.3 in ZnO, though changes over 0.2 eV within a host all had the right sign. Ten widths in GaN were within 11% on average, but their order was unreliable.", "cross_sections": "Missed badly. 30 of 44 got a value. The 16 that release under three times their relaxation energy were off by a median factor of 10, and by up to 10⁵. The other 14 were off by a median factor of about 6,000, and by up to 10¹⁰ or more, nearly all too low, as were all 7 at attractive centres.", "barriers": "Missed. The cross-sections' own had a value for only 11, which missed by 0.02 eV on average, or as much as their size. Of the 16 classical barriers on the curves, 8 were under 0.1 eV, and the rest were 0.12 to 2.3 eV. So a high barrier or a small cross-section here doesn't show that the real capture is slow."}, "known_error": "A random sample, of 69 levels of 25 defects, was repeated in HSE06 in a cell about twice as large, at one k-point. In gaps over 2 eV the levels moved by 0.3% of the gap on average, the relaxation energies by 1.5% of their mean and the barriers by 5% of theirs. In narrower gaps those were 1.3%, 7% and 27%, the last mostly in a few cases. Cross-sections typically moved under twofold, but at worst by over 10⁵ (in Ge). By the later, fuller set of those repeats, about one in nine distances between the minima, and one in seven Huang–Rhys factors, moved by 10% or more. Searching 26 crossings in all coordinates changed their barriers by about 20% of their mean, and lowered 5 by over 0.1 eV. In a small cell, VASP's HSE06 repeated 172 sums of the two relaxation energies to 0.3% of their mean in the wider gaps, and to 0.5% in the narrower. In one more it ended in another electronic state, and was 55% higher. A barrier that rests on an extended curve is rough. Searching 61 defects again, with three times the random moves, found a lower state at 7 of their 183 stable charges (4%).", "definitions": "Q is the mass-weighted distance along the straight line from the higher charge's minimum (x = 0) to the lower's (x = 1). A charge's relaxation energy is its energy at the other's structure above its own minimum. Its phonon energy is from the cell's curvature along Q about that minimum, and its Huang–Rhys factor counts the phonons in its relaxation. A barrier on the curves is the least classical energy at which the two states meet, with the carrier at its band's edge. Tunnelling or a crossing off the line can make a real activation energy far lower, and a repulsive centre's field adds to it. Marcus's is (released − λ)²/4λ, for the mean relaxation energy λ, where the two are within twofold. A capture is inverted if it releases more than the final charge's relaxation energy. Light's energies are vertical ones, between the level and that band's edge. They're given where they lie in the gap and both charges keep the carrier on the defect, and don't show that it glows. A width is at half height, for a Gaussian. It takes one vibration along the line for all those in the cell, and so is narrower than they would give wherever soft and stiff ones both take part. A cross-section is for direct capture by many phonons alone, into one final structure, and is the coefficient over √(3kT/m), with the density-of-states mass. It leaves out capture through excited or hydrogen-like states, other vibrations, Auger capture and light, so a real one can be far larger. The carrier is taken to be in its band, though many oxides trap holes by themselves. A host's atom between the sites, with an empty site beside it, has sometimes just swung aside by about 1 Å, with its bonds whole. A small v is a vacancy.", "notes_with_values_in_HSE06_unless_they_name_another_method": ["In this host HSE06 traps a hole with no defect, about 0.35 eV from its band's edge. So a defect binds one only by as much as its level is deeper than that.", "Some of these results are doubtful; see the notes after them."], "band_gap_eV": {"HSE06": 5.62, "DD-r²SCAN": 6.33, "HISS": 6.49, "r²SCAN": 4.47}, "level_above_valence_band_eV": {"HSE06": 1.96, "DD-r²SCAN": 2.37, "HISS": 2.58, "r²SCAN": 1.16}, "distance_between_the_minima_u½Å": {"HSE06": 5.39, "DD-r²SCAN": 5.47, "HISS": 5.74, "r²SCAN": 5.12}, "longest_move_of_an_atom_Å": {"HSE06": 0.5, "DD-r²SCAN": 0.5, "HISS": 0.54, "r²SCAN": 0.45}, "part_of_each_relaxation_energy_from_ions_beyond_the_cell_eV": 0.29, "states": [{"charge": 1, "net_spin_μB": 1, "structure_in_HSE06": "One La lies on a 7-fold site of Zr, with 7 O at 2.27 to 2.73 Å and 1 N at 2.67 Å. One N lies between the sites, with 1 O at 1.35 Å, 1 Hf at 2.14 Å, 1 Zr at 2.17 Å and 1 La at 2.67 Å. A 4-fold site of O is empty, 1.91 Å from the La and 1.09 Å from the N. Those two atoms are 2.67 Å apart. Of the host's other atoms, these have drawn together: Hf–O from 3.28 to 2.38 Å.", "relaxation_energy_eV": {"HSE06": 1.52, "DD-r²SCAN": 1.59, "HISS": 1.72, "r²SCAN": 1.27}, "phonon_energy_meV": {"HSE06": 20, "DD-r²SCAN": 20, "HISS": 20, "r²SCAN": 20}, "Huang_Rhys_factor": {"HSE06": 65.0, "DD-r²SCAN": 67.0, "HISS": 74.0, "r²SCAN": 53.0}}, {"charge": 0, "net_spin_μB": 0, "structure_in_HSE06": "One La lies on a 7-fold site of Zr, with 7 O at 2.26 to 2.77 Å and 1 N at 2.49 Å. One N lies 0.67 Å from a 4-fold site of O, with 1 O at 1.50 Å, 2 Hf at 2.12 to 2.37 Å, 1 Zr at 2.14 Å and 1 La at 2.49 Å. Those two atoms are 2.49 Å apart.", "relaxation_energy_eV": {"HSE06": 1.69, "DD-r²SCAN": 1.74, "HISS": 1.87, "r²SCAN": 1.55}, "phonon_energy_meV": {"HSE06": 24, "DD-r²SCAN": 24, "HISS": 25, "r²SCAN": 23}, "Huang_Rhys_factor": {"HSE06": 62.0, "DD-r²SCAN": 64.0, "HISS": 67.0, "r²SCAN": 58.0}}], "electron_capture": {"reaction": "La_Zr–N_O(+1) + e⁻ → La_Zr–N_O(0)", "centre": "attractive", "energy_released_eV": {"HSE06": 3.65, "DD-r²SCAN": 3.96, "HISS": 3.91, "r²SCAN": 3.3}, "Marcus's_barrier_eV": {"HSE06": 0.65, "DD-r²SCAN": 0.79, "HISS": 0.63, "r²SCAN": 0.64}, "emitted_light_eV": {"HSE06": 1.97, "DD-r²SCAN": 2.22, "HISS": 2.05, "r²SCAN": 1.76}, "its_width_at_0_K_eV": {"HSE06": 0.51, "DD-r²SCAN": 0.51, "HISS": 0.52, "r²SCAN": 0.5}, "absorbed_light_that_frees_the_carrier_eV": {"HSE06": 5.18, "DD-r²SCAN": 5.56, "HISS": 5.63}, "doubts_on_the_cross_section": "An attractive centre often captures much faster through its hydrogen-like states.", "direct_multiphonon_cross_section_at_300_K_cm²": {"HSE06": 1.6e-22, "DD-r²SCAN": 1.6e-24, "HISS": 5.7e-23, "r²SCAN": 3.6e-21}, "its_range_among_the_hybrids_in_decades": 2.0, "in_HSE06": {"coupling_eV_per_u½Å": 0.0077, "coupling_taken_at": "La_Zr–N_O(0)", "Sommerfeld_factor_at_300_K": 9.2, "coefficient_at_300_K_cm³_per_s": 1.4e-15, "cross_section_cm²": {"150 K": 5.5e-24, "450 K": 3.2e-21}, "its_activation_energy_near_300_K_eV": 0.17}}, "hole_capture": {"reaction": "La_Zr–N_O(0) + h⁺ → La_Zr–N_O(+1)", "centre": "neutral", "energy_released_eV": {"HSE06": 1.96, "DD-r²SCAN": 2.37, "HISS": 2.58, "r²SCAN": 1.16}, "barrier_on_the_curves_eV": {"HSE06": 0.05, "r²SCAN": 0.0}, "Marcus's_barrier_eV": {"HSE06": 0.02, "DD-r²SCAN": 0.07, "HISS": 0.09, "r²SCAN": 0.01}, "emitted_light_eV": {"HSE06": 0.44, "DD-r²SCAN": 0.77, "HISS": 0.86}, "its_width_at_0_K_eV": {"DD-r²SCAN": 0.49, "HISS": 0.51}, "absorbed_light_that_frees_the_carrier_eV": {"HSE06": 3.65, "DD-r²SCAN": 4.11, "HISS": 4.45, "r²SCAN": 2.71}, "direct_multiphonon_cross_section_at_300_K_cm²": {"HSE06": 3.6e-17, "DD-r²SCAN": 2.8e-18, "HISS": 1.8e-18, "r²SCAN": 1.3e-16}, "its_range_among_the_hybrids_in_decades": 1.3, "in_HSE06": {"coupling_eV_per_u½Å": 0.0012, "coupling_taken_at": "La_Zr–N_O(+1)", "Sommerfeld_factor_at_300_K": 1.0, "coefficient_at_300_K_cm³_per_s": 2.7e-10, "cross_section_cm²": {"150 K": 3.6e-17, "450 K": 3.7e-17}, "its_activation_energy_near_300_K_eV": 0.0}}, "agreement_between_methods": {"the_level_lies": {"in the gap's lower half": "HSE06, DD-r²SCAN, HISS and r²SCAN"}, "the_lower_barrier_on_the_curves_is": {"the hole's": "HSE06, DD-r²SCAN, HISS and r²SCAN"}, "the_electron's_capture_is": {"inverted": "HSE06, DD-r²SCAN, HISS and r²SCAN"}, "the_hole's_capture_is": {"inverted": "HSE06, DD-r²SCAN and HISS", "not inverted": "r²SCAN"}, "range_of_λ_among_the_hybrids_as_percent_of_its_mean": 11}, "atoms_in_HSE06": {"orbital_that_takes_the_carrier": "By Löwdin's projections at x = 0.4 and one k-point, which can make like atoms differ, it has 52% on N1 (mostly p) and 20% on O1 (mostly p), and 1% on the half of the atoms that is furthest from the defect.", "bonds_and_near_distances_that_change_most_Å_from_+1_to_0": ["Hf2–N1 2.980 → 2.370", "Hf1–O11 2.375 → 2.830", "O1–Hf1 2.461 → 2.202", "La1–N1 2.674 → 2.492", "O1–N1 1.345 → 1.495", "O10–Hf3 2.360 → 2.219"], "columns": "atom | place at x = 0, in Å from the defect's middle | move to x = 1, in Å | moments at x = 0 and 1, in μB | Bader charges likewise", "nearest_atoms": ["La1 | -0.82 -1.01 -0.76 | 0.00 -0.01 -0.03 | 0.02 0.00 | 2.21 2.19", "N1 | 0.40 1.04 0.44 | 0.19 -0.46 0.05 | 0.57 0.00 | -0.56 -1.02", "O1 | 1.05 2.16 0.82 | 0.05 -0.25 0.14 | 0.23 0.00 | -0.86 -0.98", "Hf1 | -1.04 1.53 1.95 | 0.16 -0.11 -0.17 | 0.02 0.00 | 2.72 2.71", "Zr1 | 1.86 1.39 -1.12 | -0.06 -0.03 0.03 | 0.01 0.00 | 2.67 2.67", "O2 | -0.02 -2.85 -1.80 | -0.01 -0.02 0.01 | 0.00 0.00 | -1.35 -1.35", "O3 | -1.63 -2.06 1.18 | 0.01 0.01 0.01 | 0.00 0.00 | -1.36 -1.37", "Hf2 | 2.08 -1.08 1.70 | -0.06 0.13 -0.09 | 0.02 0.00 | 2.75 2.75", "O4 | -2.76 -2.08 -1.72 | -0.03 -0.01 -0.01 | 0.00 0.00 | -1.35 -1.35", "O5 | -2.07 0.45 -2.23 | -0.02 0.00 -0.01 | 0.00 0.00 | -1.39 -1.39", "O6 | 0.76 0.09 -2.27 | -0.02 -0.01 -0.03 | 0.00 0.00 | -1.38 -1.37", "O7 | 0.55 0.00 2.76 | 0.01 -0.06 0.17 | 0.04 0.00 | -1.39 -1.38", "O8 | -2.37 0.39 0.51 | 0.02 0.00 -0.03 | 0.01 0.00 | -1.38 -1.38", "O9 | 0.96 -2.46 0.71 | 0.01 -0.03 0.02 | 0.00 0.00 | -1.41 -1.41", "O10 | 2.95 0.27 0.30 | 0.17 0.07 -0.03 | 0.01 0.00 | -1.39 -1.38", "Hf3 | 4.62 1.34 1.58 | 0.02 -0.02 -0.02 | 0.00 0.00 | 2.78 2.78", "O11 | -2.59 2.84 3.18 | -0.10 0.12 0.13 | 0.00 0.00 | -1.41 -1.39"]}, "curves_in_HSE06": {"columns": "x | Q in u½Å | the cell's energy in eV above its own minimum, of La_Zr–N_O(+1) | of La_Zr–N_O(0). Brackets mark a point that the curve leaves out, as one charge's electrons are changing their state there or before it, and a dash one that wasn't obtained.", "points": ["-1.13 | -6.09 | 2.657 | 6.344", "-0.88 | -4.74 | 1.446 | 4.769", "-0.62 | -3.32 | 0.638 | 3.468", "-0.33 | -1.76 | 0.164 | 2.362", "0.00 | 0.00 | 0.000 | 1.404", "0.20 | 1.08 | 0.053 | 0.940", "0.40 | 2.16 | 0.206 | 0.560", "0.60 | 3.24 | 0.452 | 0.267", "0.80 | 4.32 | 0.794 | 0.072", "1.00 | 5.39 | 1.236 | 0.000", "1.28 | 6.93 | 2.048 | 0.185", "1.50 | 8.09 | (2.682) | 0.643", "1.71 | 9.20 | – | 1.447", "1.90 | 10.24 | – | 2.653"]}, "host_crystal": {"primitive_cell_Å": ["0.0000 5.0511 0.0000", "-0.0077 0.0000 5.0781", "5.2654 0.0000 -0.0080"], "supercell_matrix": [[-2, 1, -1], [1, -2, -1], [-1, -2, 1]], "nearest_image_Å": 12.5, "means_over_directions_in_r²SCAN": {"optical_permittivity": 4.88, "static_permittivity": 23.6, "mean_longitudinal_optical_phonon_meV": 83}, "masses_of_one_band_and_valley_in_HSE06": {"electron": {"density_of_states": 1.8, "harmonic_mean": 1.8}, "hole": {"density_of_states": 2.5, "harmonic_mean": 1.7}}}, "notes_on_the_results": {"notes_with_values_in_HSE06_unless_they_name_another_method": ["In La_Zr–N_O(+1), N has left its site."]}, "run_times": ["HSE06 relaxation and search for lower electronic states in our DFT code, 3 runs (144 atoms): 31 to 41 s each on one H100.", "HSE06 in our DFT code: both charges' relaxations, the points of both curves, and the searches for lower electronic states (144 atoms): 222 s on one H100.", "HSE06 relaxation of the perfect supercell, and band edges in the primitive cell, in our DFT code (144 atoms): 24 s on one H200.", "HSE06 electron–phonon couplings with the band edges in our DFT code (144 atoms): 133 s on one H100.", "DD-r²SCAN in our DFT code: both charges' relaxations, the points of both curves, and the searches for lower electronic states (144 atoms): 312 s on one H100.", "DD-r²SCAN relaxation of the perfect supercell, and band edges in the primitive cell, in our DFT code (144 atoms): 24 s on one H200.", "HISS in our DFT code: both charges' relaxations, the points of both curves, and the searches for lower electronic states (144 atoms): 476 s on one H100.", "HISS relaxation of the perfect supercell, and band edges in the primitive cell, in our DFT code (144 atoms): 34 s on one H200.", "r²SCAN in our DFT code: both charges' relaxations, the points of both curves, and the searches for lower electronic states (144 atoms): 950 s on 32 vCPUs (Intel Xeon 6975P-C).", "r²SCAN relaxation of the perfect supercell, and band edges in the primitive cell, in our DFT code (144 atoms): 17 s on 32 vCPUs (AMD EPYC)."]}